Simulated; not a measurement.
{"formula": "Rb3I2Br", "space_group": "Immm", "property": "spin–orbit splittings at the band edges", "method": {"name": "r²SCAN with spin–orbit coupling", "program": "dft", "known_error": "In our tests on 11 semiconductors with no atom heavier than tellurium, r²SCAN's split-off energies were typically 5% under the measured ones (in Carrier and Wei, arXiv:cond-mat/0403409), while its gaps are usually too narrow, and its spin splittings have had only one test against measurement (Sakano et al., arXiv:1205.3005)."}, "notes": ["The bands, and so the gap, were made self-consistent with spin–orbit coupling, with no atom moved.", "The crystal has an inversion, which with time reversal keeps every level twofold, so no band's spins are split.", "The remaining notes are on the crystal's structure and ground state.", "The gap of a halide in r²SCAN+rVV10 is typically 25 to 35% too narrow, by our tests.", "With spin–orbit coupling a gap in r²SCAN+rVV10 is usually too narrow, so it needn't be nearer the real one than the gap without."], "caution": "Some of these results are doubtful; see the notes after them.", "values": {"r²SCAN_gap_without_the_coupling_eV": 4.5, "r²SCAN_gap_with_the_coupling_eV": 4.22, "valence_top_at": "Γ", "conduction_bottom_at": "Γ", "valence_spin_splitting_meV": 0, "valence_spin_splitting_coefficient_α_eV_Å": 0, "conduction_spin_splitting_meV": 0, "conduction_spin_splitting_coefficient_α_eV_Å": 0}, "structure": {"cell": {"a": 5.043, "b": 7.172, "c": 15.189}, "sites": [["Rb", "2a", 0, 0, 0], ["Rb", "4i", 0, 0, 0.3448], ["I", "4j", 0.5, 0, 0.1703], ["Br", "2d", 0.5, 0, 0.5]], "relaxed_in": "r²SCAN+rVV10", "starting_structure": "a calculated one from the Materials Project"}, "ground_state": {"method": "r²SCAN+rVV10", "program": "dft", "energy_above_hull_meV_per_atom": 8, "magnetic_order": "none"}, "notes_on_the_results": {"notes": ["Without the coupling, the valence edge at Γ has three levels within 124 meV. With it, the second pair of levels there lies 84 meV lower than the first, and the third 398 meV lower. The closest fit to one threefold level has a split-off energy of 345 meV. That doesn't count as a value, since without the coupling another level lies only 180 meV beyond them, and may be among those pairs.", "Without the coupling, the conduction edge isn't a threefold level that lies clear of the other bands, so it gets no split-off energy."]}, "run_times": {"this_property": ["r²SCAN single point, 2 runs (6 atoms): 6 s (48 k-points) and 9 s (144 k-points) on 4 vCPUs (Intel Xeon).", "r²SCAN single point with band energies (6 atoms, 48 k-points, bands at 42 k-points): 3 s on one H100 GPU.", "r²SCAN single point with band energies (6 atoms, 48 k-points, bands at 4 k-points): 5 s on 4 vCPUs (Intel Xeon 6975P-C).", "r²SCAN+SOC single point with band energies (6 atoms, 48 k-points, with a search for the band edges over many further k-points): 18 s on 16 vCPUs (Intel Xeon).", "Together these used 6.1 vCPU-minutes and 3 s of an H100."]}}